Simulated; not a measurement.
{"formula": "AgBr7", "space_group": "P-1", "property": "refractive index and optical absorption", "method": {"name": "r²SCAN+rVV10 by independent particles, moved to HSE06's gap, without excitons, local fields, phonons or spin–orbit coupling", "program": "dft", "known_error": "In our tests on 54 crystals with direct gaps over 1.2 eV, it missed the refractive index measured below the gap by 3% on average, while Abbe numbers were about a quarter too high, and absorption near the edge was often only half the measured."}, "notes": ["Local fields would lower the index and the absorption most for light polarised perpendicular to its layers. In our tests on four layered semiconductors, that index less the one within the layers was 0.2 to 0.6 too high, so a large birefringence may be half the real one, and a small one many times too small or of the wrong sign.", "The onsets share the error of HSE06's gap. In our tests on 80 compounds of Cu or Ag, HSE06 missed the measured gap by 0.35 eV on average, and was usually too narrow.", "Coordinates of k are in the reciprocal axes of the conventional cell.", "The remaining notes are on the crystal's structure and ground state.", "r²SCAN+rVV10 puts Cu's and Ag's filled d levels too high, so such a compound's gap is typically 1 to 2 eV too narrow, and can close."], "caution": "The crystal's structure or ground state is in some doubt; see the notes after the results.", "values": {"refractive_index_at_long_wavelengths": 2.49, "electronic_permittivity": 6.21, "refractive_index_at_589_nm": 2.92, "refractive_index_at_589_nm_by_polarisation": {"nearly perpendicular to the ac plane": 1.86, "at 25° from a": 3.14, "at 34° from c": 3.5}, "birefringence_at_long_wavelengths": 1.124, "birefringence_at_589_nm": 1.631, "abbe_number": null, "onset_of_direct_absorption_at_1_per_μm_eV": 2.37, "onset_above_band_gap_eV": 0.29, "onset_of_direct_absorption_at_10_per_μm_eV": 2.52, "direct_absorption_at_589_nm_per_μm": 0, "efficiency_of_an_ideal_solar_cell_0.5_μm_thick_by_direct_absorption_percent": 13.4}, "structure": {"cell": {"a": 8.007, "b": 8.263, "c": 8.73, "alpha": 72.58, "beta": 80.66, "gamma": 63.21}, "sites": [["Ag", "2i", 0.2328, -0.0227, 0.2547], ["Br", "2i", 0.0071, 0.2788, 0.849], ["Br", "2i", 0.0314, 0.7306, 0.4434], ["Br", "2i", 0.0797, 0.7382, 0.714], ["Br", "2i", 0.2979, 0.7478, 0.0436], ["Br", "2i", 0.3878, 0.2338, 0.061], ["Br", "2i", 0.4216, 0.2542, 0.3576], ["Br", "2i", 0.5582, 0.7192, 0.3769]], "relaxed_in": "r²SCAN+rVV10", "starting_structure": "a calculated one from the Open Quantum Materials Database"}, "ground_state": {"method": "r²SCAN+rVV10", "program": "dft", "energy_above_hull_meV_per_atom": 33, "magnetic_order": "none"}, "notes_on_the_results": {"notes": ["Every transition is moved up by 0.83 eV, which makes the least direct gap 2.26 eV, as in HSE06. The band gap in HSE06 is 2.07 eV, and without phonons nothing is absorbed between the two.", "The transition across r²SCAN+rVV10's least direct gap, at a point near k = (−0.26, 0.06, 0.5), is forbidden or nearly so: its Kane energy 2|p|²/m is under 0.01 eV. The first transition at that point whose mean Kane energy is 1 eV or more lies 1.06 eV higher.", "Some polarisation reaches 1 per μm at 2.34 eV, and at 2.43 eV all of them do, a spread of 0.09 eV. The first polarisation lies at 23° from c and the last at 41° from b, 89° apart.", "Up to 9 eV, the mean ε₂, smoothed by 0.1 eV, has peaks of 6.1 at 2.8 eV and 11 at 4.0 eV.", "The mean index rises by 0.8022 from 656 to 486 nm, for an Abbe number of 2.4, which doesn't count, since the crystal absorbs at or near those wavelengths.", "Sunlight (AM1.5G) offers 13.0 mA/cm² above the band gap of 2.07 eV, of which a film 500 nm thick on a mirror, with no reflection at its front, absorbs 8.3 by direct transitions. With only the radiative loss of a perfect absorber with that gap, a film's efficiency would be 13.4%.", "The remaining notes are on the crystal's structure and ground state.", "The crystal's relaxation moved far from the starting structure."]}, "run_times": {"this_property": ["HSE06 single point with band energies (16 atoms, 36 k-points, bands at 11 k-points): 37 s on 32 vCPUs (Intel Xeon).", "r²SCAN+rVV10 single point with independent-particle optics (16 atoms, 48 k-points, 154 bands, k·p interpolation between the k-points): 55 s on 16 vCPUs (Intel Xeon).", "r²SCAN+rVV10 single point with independent-particle optics (16 atoms, 48 k-points, 1 k-point for the optics, 26 empty bands): 34 s on 16 vCPUs (Intel Xeon).", "Together these used 43 vCPU-minutes."]}}